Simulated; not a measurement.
{"formula": "EuMnO3", "space_group": "Pnma", "property": "the elastic constants, and the bulk, shear and Young's moduli", "method": {"name": "small strains, starting from the crystal as relaxed in PBE+D3", "program": "our DFT code", "run_in": "PBE+D3", "as_run": ["Our DFT code strained the relaxed crystal, in PBE+D3."], "in_general": "The cell is strained slightly along each independent direction, its atoms are relaxed, and the elastic constants are read from the stresses, in the ground state's own method and magnetic order. The moduli are Hill's means for a dense polycrystal at 0 K. They say how a perfect crystal gives at first, and nothing of when it yields or breaks. Our DFT code, VASP or ABINIT gives the forces and stresses, and our own scripts fit the constants to them. Outside our DFT code they also relax the atoms, and they correct VASP's stress for its cutoff.", "caveats": ["The ground state's runs didn't search the filling of the open d or f shell, so a state of lower energy, perhaps with a gap, may have been missed."]}, "notes": ["Our DFT code strained the relaxed crystal, in PBE+D3."], "caution": "Some of these results are doubtful; see the notes after them.", "structure": {"cell": {"a": 5.415, "b": 7.627, "c": 5.394}, "sites": [["Eu", "4c", 0.0347, 0.25, 0.4937], ["Mn", "4a", 0, 0, 0], ["O", "4c", 0.4905, 0.25, 0.5653], ["O", "8d", 0.2162, 0.5343, 0.7162]], "relaxed_in": "PBE+D3", "starting_structure": "a measured one from the Crystallography Open Database"}, "values": {"bulk_modulus_in_GPa": null, "shear_modulus_in_GPa": null, "Young's_modulus_in_GPa": null}, "notes_on_the_results": {"notes": ["Stiffness: no reliable result. The energy jumps in a strained cell, as it does where the electrons end in another state, so the stresses give no reliable elastic constants.", "A linear fit to the stresses all the same gives, in GPa, C₁₁ = 230, C₁₂ = 131, C₁₃ = 112, C₂₂ = 189, C₂₃ = 167, C₃₃ = 260, C₄₄ = 88.8, C₅₅ = 60.8, C₆₆ = 93.0 (atoms relaxed under strains of about 2%, x along a and y in the plane of a and b). Hill's mean of those gives a bulk modulus of 165 GPa and a shear modulus of 58.7 GPa. These numbers may be far off, and don't count as results."]}, "run_times": {"this_calculation": ["Our DFT code, PBE+D3 relaxation in a fixed cell for the elastic constants, 7 runs (20 atoms, 1,152 k-points, spin-polarised): from 2.7 min (2 steps) to 20 min (6 steps) on 16 vCPUs (AMD EPYC), summing to 80 min."]}}